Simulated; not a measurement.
{"series": "Crystals in Fd-3m with 4 Au and 2 X in the primitive cell: Hall coefficients", "what_changes": "the element X, and at times its site or the structure's type", "about": "These values are gathered from the members' own records, and the series may have further members that aren't given here. A pair of members is compared in the methods that have both. The methods disagree on it if two put it in opposite orders, each by more than any stated margin, and it's otherwise too close to tell if one is within that margin. Signs are counted likewise. A percentage is null where the mean size is within the margin. Agreement between methods doesn't show that they're right.", "quantities": [{"quantity": "the mean weak-field Hall coefficient at 295 K, for equal mean free paths, in 1e-10 m³/C", "methods_and_checks": ["Plane-wave PAW DFT, on perfect crystals at zero pressure, some of which may really be disordered, or stable only at another pressure or temperature. The main method is r²SCAN. Every method takes the main one's 0 K lattice. The transport is semiclassical, and the scattering isn't calculated: all states are assumed to have equal paths. The mean is a third of the Hall tensor's trace, and is negative for electrons. Our Hall coefficients missed their lab check, which was fixed beforehand for equal paths. In 15 nonmagnetic compounds at room temperature, two of them silicides and none an aluminide, the main method's differed from the measured ones by a median 59%, with one sign wrong, and 5 of 14 elements' signs were wrong too. For equal times the compounds' differed by 57%, with no sign wrong. With the phonons' own scattering they differed by 39%, with no sign wrong, in the 14 that gave a value. Most of the measurements are of films or were read off figures, and three doubtful ones were left out. Other studies of three of our worst misses, which we looked for only afterwards, differ from those used by up to tenfold and lie nearer to ours, so these figures may overstate our errors up to twofold."], "members": [{"member": "NaAu2 (Fd-3m)", "note": "In r²SCAN its bands' parts of the mean Hall coefficient for equal paths nearly cancel, so unequal scattering could change even its sign.", "r²SCAN": -1.59, "PBEsol": -1.66, "LAK": -1.56, "HSE06": -1.8, "r²SCAN with spin–orbit coupling": -1.66}, {"member": "Au2Pb (Fd-3m)", "note": "In r²SCAN its bands' parts of the mean Hall coefficient for equal paths nearly cancel, so unequal scattering could change even its sign. In LAK the Hall tensor's terms change sharply with energy, which our row of energies may not resolve, so at 295 K it may be 10% off or more.", "r²SCAN": -19.6, "PBEsol": -22.0, "LAK": 4.53, "HSE06": -13.2, "r²SCAN with spin–orbit coupling": -27.8}, {"member": "Au2Bi (Fd-3m)", "note": "In r²SCAN its bands' parts of the mean Hall coefficient for equal paths nearly cancel, so unequal scattering could change even its sign.", "r²SCAN": 0.269, "PBEsol": 2.32, "LAK": 0.422, "HSE06": -0.019, "r²SCAN with spin–orbit coupling": 3.11}], "agreement": {"margin": 0.05, "all methods": {"on_each_member's_sign": {"agree": 1, "disagree": 1, "too_close_to_tell": 1}, "on_each_pair's_order": {"agree": 1, "disagree": 2}}, "PBEsol against r²SCAN": {"on_each_member's_sign": {"agree": 3, "disagree": 0}, "on_each_pair's_order": {"agree": 3, "disagree": 0}, "mean_difference": -0.14, "mean_absolute_difference_as_percent_of_the_mean_size": 21.1, "mean_absolute_difference_in_changes_between_members_as_percent_of_their_mean_size": 22.4}, "LAK against r²SCAN": {"on_each_member's_sign": {"agree": 2, "disagree": 1}, "on_each_pair's_order": {"agree": 1, "disagree": 2}, "mean_difference": 8.1, "mean_absolute_difference_as_percent_of_the_mean_size": 113.3, "mean_absolute_difference_in_changes_between_members_as_percent_of_their_mean_size": 121.3}, "HSE06 against r²SCAN": {"on_each_member's_sign": {"agree": 2, "disagree": 0, "too_close_to_tell": 1}, "on_each_pair's_order": {"agree": 3, "disagree": 0}, "mean_difference": 1.97, "mean_absolute_difference_as_percent_of_the_mean_size": 32.1, "mean_absolute_difference_in_changes_between_members_as_percent_of_their_mean_size": 33.7}, "r²SCAN with spin–orbit coupling against r²SCAN": {"on_each_member's_sign": {"agree": 3, "disagree": 0}, "on_each_pair's_order": {"agree": 3, "disagree": 0}, "mean_difference": -1.81, "mean_absolute_difference_as_percent_of_the_mean_size": 51.8, "mean_absolute_difference_in_changes_between_members_as_percent_of_their_mean_size": 55.6}}}, {"quantity": "the mean weak-field Hall coefficient at 295 K, for equal relaxation times, in 1e-10 m³/C", "methods_and_checks": ["Plane-wave PAW DFT, on perfect crystals at zero pressure, some of which may really be disordered, or stable only at another pressure or temperature. The main method is r²SCAN. Every method takes the main one's 0 K lattice. The transport is semiclassical, and the scattering isn't calculated: all states are assumed to have equal times. The mean is a third of the Hall tensor's trace, and is negative for electrons. Our Hall coefficients missed their lab check, which was fixed beforehand for equal paths. In 15 nonmagnetic compounds at room temperature, two of them silicides and none an aluminide, the main method's differed from the measured ones by a median 59%, with one sign wrong, and 5 of 14 elements' signs were wrong too. For equal times the compounds' differed by 57%, with no sign wrong. With the phonons' own scattering they differed by 39%, with no sign wrong, in the 14 that gave a value. Most of the measurements are of films or were read off figures, and three doubtful ones were left out. Other studies of three of our worst misses, which we looked for only afterwards, differ from those used by up to tenfold and lie nearer to ours, so these figures may overstate our errors up to twofold."], "members": [{"member": "NaAu2 (Fd-3m)", "note": "In r²SCAN its bands' parts of the mean Hall coefficient for equal paths nearly cancel, so unequal scattering could change even its sign.", "r²SCAN": -0.707, "PBEsol": -0.856, "LAK": -0.571, "HSE06": -1.21, "r²SCAN with spin–orbit coupling": -0.573}, {"member": "Au2Pb (Fd-3m)", "note": "In r²SCAN its bands' parts of the mean Hall coefficient for equal paths nearly cancel, so unequal scattering could change even its sign. In LAK the Hall tensor's terms change sharply with energy, which our row of energies may not resolve, so at 295 K it may be 10% off or more.", "r²SCAN": -27.2, "PBEsol": -27.7, "LAK": -3.49, "HSE06": -12.9, "r²SCAN with spin–orbit coupling": -39.6}, {"member": "Au2Bi (Fd-3m)", "note": "In r²SCAN its bands' parts of the mean Hall coefficient for equal paths nearly cancel, so unequal scattering could change even its sign.", "r²SCAN": 0.879, "PBEsol": 1.81, "LAK": 0.648, "HSE06": 0.119, "r²SCAN with spin–orbit coupling": 4.42}], "agreement": {"margin": 0.05, "all methods": {"on_each_member's_sign": {"agree": 3, "disagree": 0}, "on_each_pair's_order": {"agree": 3, "disagree": 0}}, "PBEsol against r²SCAN": {"on_each_member's_sign": {"agree": 3, "disagree": 0}, "on_each_pair's_order": {"agree": 3, "disagree": 0}, "mean_difference": 0.094, "mean_absolute_difference_as_percent_of_the_mean_size": 5.5, "mean_absolute_difference_in_changes_between_members_as_percent_of_their_mean_size": 5.1}, "LAK against r²SCAN": {"on_each_member's_sign": {"agree": 3, "disagree": 0}, "on_each_pair's_order": {"agree": 3, "disagree": 0}, "mean_difference": 7.87, "mean_absolute_difference_as_percent_of_the_mean_size": 83.6, "mean_absolute_difference_in_changes_between_members_as_percent_of_their_mean_size": 85.3}, "HSE06 against r²SCAN": {"on_each_member's_sign": {"agree": 3, "disagree": 0}, "on_each_pair's_order": {"agree": 3, "disagree": 0}, "mean_difference": 4.35, "mean_absolute_difference_as_percent_of_the_mean_size": 54.1, "mean_absolute_difference_in_changes_between_members_as_percent_of_their_mean_size": 53.6}, "r²SCAN with spin–orbit coupling against r²SCAN": {"on_each_member's_sign": {"agree": 3, "disagree": 0}, "on_each_pair's_order": {"agree": 3, "disagree": 0}, "mean_difference": -2.91, "mean_absolute_difference_as_percent_of_the_mean_size": 55.8, "mean_absolute_difference_in_changes_between_members_as_percent_of_their_mean_size": 56.8}}}, {"quantity": "the transverse magnetoresistance at 295 K, in 10 T and for a path of 10 nm, in %", "methods_and_checks": ["Plane-wave PAW DFT, on perfect crystals at zero pressure, some of which may really be disordered, or stable only at another pressure or temperature. The main method is r²SCAN. Every method takes the main one's 0 K lattice. The transport is semiclassical, and the scattering isn't calculated: all states are assumed to have equal paths. It's a mean over three axes at right angles, and has no lab check."], "members": [{"member": "NaAu2 (Fd-3m)", "r²SCAN": 1.2, "PBEsol": 1.2, "LAK": 1.2, "HSE06": 1.2, "r²SCAN with spin–orbit coupling": 1.1}, {"member": "Au2Pb (Fd-3m)", "r²SCAN": 10.0, "PBEsol": 9.4, "LAK": 10.0, "HSE06": 6.3, "r²SCAN with spin–orbit coupling": 8.9}, {"member": "Au2Bi (Fd-3m)", "r²SCAN": 2.5, "PBEsol": 2.2, "LAK": 2.5, "HSE06": 2.5, "r²SCAN with spin–orbit coupling": 1.5}], "agreement": {"margin": 0.01, "all methods": {"on_each_member's_sign": {"agree": 3, "disagree": 0}, "on_each_pair's_order": {"agree": 3, "disagree": 0}}, "PBEsol against r²SCAN": {"on_each_member's_sign": {"agree": 3, "disagree": 0}, "on_each_pair's_order": {"agree": 3, "disagree": 0}, "mean_difference": -0.3, "mean_absolute_difference_as_percent_of_the_mean_size": 6.6, "mean_absolute_difference_in_changes_between_members_as_percent_of_their_mean_size": 6.8}, "LAK against r²SCAN": {"on_each_member's_sign": {"agree": 3, "disagree": 0}, "on_each_pair's_order": {"agree": 3, "disagree": 0}, "mean_difference": 0.0, "mean_absolute_difference_as_percent_of_the_mean_size": 0.0, "mean_absolute_difference_in_changes_between_members_as_percent_of_their_mean_size": 0.0}, "HSE06 against r²SCAN": {"on_each_member's_sign": {"agree": 3, "disagree": 0}, "on_each_pair's_order": {"agree": 3, "disagree": 0}, "mean_difference": -1.23, "mean_absolute_difference_as_percent_of_the_mean_size": 27.0, "mean_absolute_difference_in_changes_between_members_as_percent_of_their_mean_size": 42.0}, "r²SCAN with spin–orbit coupling against r²SCAN": {"on_each_member's_sign": {"agree": 3, "disagree": 0}, "on_each_pair's_order": {"agree": 3, "disagree": 0}, "mean_difference": -0.733, "mean_absolute_difference_as_percent_of_the_mean_size": 16.1, "mean_absolute_difference_in_changes_between_members_as_percent_of_their_mean_size": 11.4}}}]}